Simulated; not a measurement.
{"formula": "Ca5Ga2Bi", "space_group": "I4/mcm", "property": "magnetic ground state among collinear orders", "method": {"name": "r²SCAN", "program": "dft", "known_error": "On metals with no moment on V to Ni or in an f shell in our tests, it told rightly whether a magnet has a net moment or is an antiferromagnet in 4 of 7, gave moments to 7 of 18 that have no magnetic order, and made weak magnets' moments several times too large. Its competing phases and elements may have used any of our builds. Put on one zero, their energies agreed within 0.13 meV per atom in nine of ten, but about one magnetic run in fifty ended in another state."}, "notes": ["The moments are spins alone, and a site's is that within a sphere whose radius is about 0.4 of its atom's shortest bond.", "A label such as Ca1 counts that element's sites, in the structure's order.", "The values with spin–orbit coupling rest on a further run, with no atom moved and the spins started along c. All the others leave it out."], "caution": "Some of these results are doubtful; see the notes after them.", "values": {"magnetic_order": "ferromagnetic", "kind_of_order_is_decided_in_this_method": false, "net_moment_μB_per_formula_unit": 1.87, "magnetisation_T": 0.091, "site_moments_μB": {"Ca1": 0.08, "Ca2": 0.08, "Ga": 0.08, "Bi": 0.04}, "spin_polarisation_at_fermi_level_percent": -4, "with_spin_orbit": {"net_spin_moment_μB_per_formula_unit": 1.81}, "without_it_on_the_same_k_points": {"net_spin_moment_μB_per_formula_unit": 1.88}, "list_of_orders": [{"order": "parallel spins", "energy_meV_per_magnetic_atom": 0}, {"order": "weak moments", "energy_meV_per_magnetic_atom": 3.4}, {"order": "no moments", "energy_meV_per_magnetic_atom": 8.6}]}, "structure": {"cell": {"a": 8.106, "c": 14.635}, "sites": [["Ca", "4c", 0, 0, 0], ["Ca", "16l", 0.1749, 0.6749, 0.1356], ["Ga", "8h", 0.387, 0.887, 0], ["Bi", "4a", 0, 0, 0.25]], "relaxed_in": "r²SCAN", "starting_structure": "a calculated one from the Alexandria database"}, "ground_state": {"method": "r²SCAN", "program": "dft", "energy_above_hull_meV_per_atom": 0}, "notes_on_the_results": {"notes": ["By their coarse meshes of k-points, the list's energies can be several meV off.", "The polarisation is averaged over about 0.1 eV, and is negative since it favours the minority spin.", "The magnetic order is undecided, since a rougher run with opposed spins, which are slight within the atomic spheres, ended near or below parallel spins and wasn't followed up. The values are for the lowest of the other states. DFT often gives a metal weak moments that the real one lacks, so this one's may not be real.", "No state is clearly lower than this one, of those found from seven collinear starts. The list's distances and energies, per Ca or Ga or Bi atom, are from rougher runs with fewer k-points, on the structure relaxed from parallel spins. With the full k-points, and relaxed only where that promised a gain, the best other state, which has no moments, lies 6.1 meV per Ca or Ga or Bi atom higher. One rougher run, whose opposed spins are slight within the atomic spheres, ended 0.7 meV per Ca or Ga or Bi atom above parallel spins, and isn't counted among the other states. So parallel spins may lead by less or not at all."]}}